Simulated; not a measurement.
{"material": "amorphous SiO₂/largely crystalline HfO₂ with an oxide layer of Al, at 10.9×10¹⁴ cations/cm²", "family": "thinner and thicker dipole layers between amorphous silica and largely crystalline hafnia", "design": {"dopant": "Al", "codopant": null, "share": 50, "cations": 12}, "added_cations_1e14_per_cm2": {"Al": 10.88}, "method": "Learned potentials made this structure. NEP89 quenched the two films, and PET-MAD relaxed them, and then, with every mass set to 25 u, melted the middle of the stack at 5000 K, held it at 3200 K for 4.5 ps, cooled it to 1400 K in 9 ps and then to 100 K, and relaxed it. r²SCAN at 500 eV (PAW, Γ point, dipole correction) then relaxed it for up to 12 steps, towards 0.12 eV/Å. Atoms tagged 0 stayed where the potentials put them, and those tagged 2 moved as one body. The undoped stacks' and crystalline oxides' values were calculated beforehand in the DFT code, with the same PAW files. A threshold shift is the vacuum step of a blank, which is the same stack with a layer of HfO₂, less this stack's. The blank's layer has as many cations as this one. What HSE06 adds to the blank is taken from a blank with eight. No cell was tested for whether bonds still join the silica to the hafnia.", "check_against_measurements": "At this dose the method failed its check. With La, Al and Y, mean shifts from the blank were 0.37 V off, where predicting no shift gives 0.29, though the three came out in the measured order. From the stack with no layer, which wasn't the check's zero, they were 0.20 V off. The measured values were interpolated or scaled from other doses, and the other elements and quantities are unchecked at this one. Measured with Al alone, in other stacks: +40 mV for each 10¹⁴/cm² (Suarez-Segovia et al., IEEE Electron Device Letters), and +0.12 V for 0.56 nm of its oxide (Zheng et al., IEEE Transactions on Electron Devices, 2022).", "limits": "There is no silicon channel, gate metal or fixed charge, and the layer was put at the interface by hand. The potentials have no explicit long-range electrostatics. PET-MAD's energies favour large dipoles more than r²SCAN's do, so it probably exaggerates differences between layers. The slab's free faces can set its gap. The melt's height is fixed by an assumed volume for each oxide, which the added thickness mostly repeats.", "note": "This is one small glass. Its step scatters from glass to glass by 0.6 to 1.2 V, depending on the layer, so only the mean of many is a prediction. A state's shares are as the DFT code divides it among the atoms, and another division would give other shares.", "zero_of_the_shifts": "The blank only adds HfO₂ to HfO₂, which should shift nothing, yet its vacuum step lies 0.41 ± 0.05 V from that of the stack with no layer, for an unknown cause. So the zero of these shifts is unsure by about that much, and those from the blank were mostly more negative than the measured ones.", "threshold_shift_of_all_cells_V": {"mean": 0.295, "standard_error": 0.088, "cells": 125, "mean_from_the_stack_with_no_layer": 0.718}, "r2SCAN": {"vacuum_step_hafnia_less_silica_eV": -1.589, "slab_gap_eV": 4.311, "highest_filled_state_shares": {"Si": 0.0, "O": 0.95, "Hf": 0.03, "Al": 0.02}, "lowest_empty_state_shares": {"Si": 0.0, "O": 0.38, "Hf": 0.6, "Al": 0.01}, "threshold_shift_V": 0.086, "largest_force_left_eV_per_angstrom": 0.389, "dopants": {"Al": {"effective_coordination_number": 4.17, "oxygen_bond_angstrom": 1.787, "share_of_its_oxygens_on_Si": 0.26, "share_of_its_oxygens_on_Hf": 0.63}}, "Si_O_Si_bridges": 42, "oxygens_on_one_Si": 12, "O_O_bonds": 0}, "structure_from_the_learned_potentials": {"cell_angstrom": [10.5, 10.5, 29.0], "elements": "Si O O Si O O Si O O O O O O O O O O O Si Si O Si O O O O Si Si O O Si O O Si Si O Si O Si Si O O O O Si Si O O O O O O O Si Si O O O Si Si Si O O Si O O O Si O O O Si O O O O Hf O O O O Hf O O O O Hf O O O O O O Hf O Hf O O Hf O O O O Hf Hf Hf Hf Hf O Hf Hf Hf Hf O Hf Hf Hf O Hf O O O O Hf O Hf O O O O O O O O O O Hf O O Hf O Hf O O O O O Al Al Al Al O O O O O O Al O Al O Al Al O Al O O O Al Al Al O O O", "tags": "001001101000110110010000100110111011001001111000011011011100100101110101111211211112112222121222212212221121211121221122111221112212122211222112111111111111111111111111111111", "positions_angstrom": [[9.808, 4.388, 6.022], [6.827, 3.411, 7.816], [1.946, 1.169, 12.994], [0.954, 9.727, 6.469], [6.502, 7.398, 5.473], [9.697, 5.241, 14.521], [2.935, 4.44, 9.124], [2.878, 5.903, 8.378], [8.617, 7.48, 9.791], [0.759, 0.532, 5.484], [5.803, 4.938, 6.025], [9.678, 7.114, 7.477], [4.882, 6.593, 9.91], [5.776, 9.988, 10.128], [9.866, 4.404, 7.637], [3.57, 8.59, 9.252], [2.149, 9.236, 13.796], [4.779, 7.23, 7.31], [6.358, 0.833, 6.457], [7.7, 2.117, 12.858], [8.28, 4.0, 5.628], [10.03, 7.358, 5.914], [0.396, 3.266, 5.529], [7.738, 0.859, 7.356], [6.069, 4.333, 10.371], [0.888, 8.255, 5.788], [6.811, 3.658, 6.219], [8.297, 7.318, 11.345], [3.5, 9.942, 11.579], [4.859, 0.7, 7.174], [10.484, 3.877, 9.025], [0.91, 2.424, 19.004], [5.911, 0.842, 15.902], [3.263, 0.778, 7.608], [5.817, 3.34, 9.104], [2.056, 6.408, 12.506], [3.914, 7.117, 8.654], [10.159, 9.804, 7.491], [7.029, 0.602, 10.231], [6.037, 6.415, 6.669], [4.265, 3.652, 8.635], [0.467, 3.265, 12.401], [6.21, 1.891, 9.675], [1.559, 3.709, 8.729], [3.012, 10.448, 13.049], [0.844, 1.93, 6.334], [7.196, 6.24, 7.827], [6.655, 10.052, 5.476], [10.175, 5.834, 5.347], [2.917, 3.625, 13.32], [10.124, 4.859, 10.336], [2.39, 1.992, 6.897], [9.465, 6.682, 12.287], [4.116, 9.921, 10.057], [7.415, 8.677, 5.871], [7.95, 8.748, 11.971], [9.945, 2.584, 9.935], [3.411, 0.668, 9.235], [9.21, 0.554, 8.003], [8.287, 7.394, 8.246], [1.619, 2.706, 13.4], [6.299, 2.237, 5.613], [8.869, 8.301, 5.226], [9.59, 6.704, 13.899], [10.222, 1.77, 7.534], [6.983, 6.402, 11.585], [7.404, 0.933, 11.784], [5.628, 5.732, 11.038], [7.6, 8.695, 7.513], [8.506, 0.274, 9.508], [2.43, 9.941, 7.137], [9.822, 3.53, 11.293], [6.205, 0.343, 20.177], [9.554, 5.042, 19.92], [6.534, 5.65, 19.935], [6.18, 9.048, 23.762], [4.162, 3.592, 17.598], [4.322, 0.439, 13.89], [2.682, 9.051, 23.764], [4.708, 3.25, 15.6], [6.401, 8.427, 16.586], [9.565, 3.488, 15.431], [7.684, 3.07, 15.858], [4.427, 6.645, 21.76], [4.688, 3.011, 19.376], [4.265, 5.71, 17.774], [4.425, 2.648, 23.336], [9.678, 6.609, 23.721], [0.929, 9.37, 21.951], [2.678, 3.796, 23.774], [8.092, 2.773, 18.949], [6.176, 1.355, 23.707], [7.282, 9.966, 14.544], [2.679, 10.485, 22.231], [0.921, 1.4, 21.751], [6.181, 10.486, 22.234], [4.424, 1.395, 21.751], [6.05, 8.066, 19.471], [9.68, 10.49, 22.237], [9.68, 9.053, 23.769], [5.591, 8.162, 13.943], [4.43, 9.368, 21.945], [7.929, 1.399, 21.755], [4.43, 7.902, 23.341], [2.911, 9.829, 17.392], [8.012, 1.027, 19.599], [0.926, 2.648, 23.341], [0.778, 4.608, 19.001], [6.173, 3.796, 23.764], [10.321, 8.402, 17.983], [7.83, 4.672, 18.59], [1.207, 2.108, 16.94], [7.931, 7.902, 23.342], [2.687, 5.372, 20.014], [6.177, 5.236, 22.24], [2.677, 5.237, 22.247], [4.337, 6.62, 19.563], [9.748, 0.297, 20.167], [0.929, 7.904, 23.346], [9.677, 1.357, 23.712], [1.585, 8.282, 16.534], [2.629, 0.336, 20.161], [7.589, 10.486, 17.895], [9.679, 5.239, 22.248], [7.932, 6.648, 21.759], [2.551, 6.516, 17.007], [0.959, 9.936, 18.538], [0.785, 6.482, 18.082], [7.929, 4.122, 21.954], [7.933, 9.37, 21.949], [3.154, 1.61, 17.661], [2.679, 6.609, 23.717], [9.683, 9.302, 16.268], [2.675, 1.354, 23.702], [0.928, 4.123, 21.959], [6.182, 6.606, 23.712], [4.379, 1.132, 19.637], [8.843, 8.009, 19.235], [4.424, 4.119, 21.949], [7.927, 2.65, 23.341], [9.676, 3.799, 23.773], [8.032, 0.748, 15.92], [3.956, 9.215, 15.932], [0.925, 6.65, 21.763], [3.253, 6.634, 14.947], [4.727, 10.157, 18.287], [6.115, 5.757, 15.174], [5.52, 9.59, 15.272], [2.047, 7.446, 13.812], [7.262, 8.618, 13.513], [4.891, 6.546, 14.13], [3.072, 4.509, 10.686], [9.773, 1.586, 16.555], [1.015, 2.834, 14.939], [2.233, 4.277, 17.284], [4.748, 5.683, 12.504], [8.769, 1.736, 14.06], [3.015, 5.022, 12.287], [0.334, 7.675, 14.362], [5.151, 1.822, 14.617], [8.098, 6.083, 17.201], [7.52, 7.27, 20.078], [6.243, 9.281, 18.159], [8.194, 7.388, 14.501], [0.763, 9.34, 15.341], [1.584, 0.311, 16.014], [6.158, 4.168, 17.534], [8.403, 3.376, 12.05], [6.279, 4.086, 15.78], [0.926, 0.824, 19.839], [7.222, 6.97, 16.013], [10.193, 4.025, 17.26], [3.236, 7.872, 18.488], [6.301, 2.59, 13.538]]}, "structure_after_r2SCAN": {"cell_angstrom": [10.5, 10.5, 29.0], "elements": "Si O O Si O O Si O O O O O O O O O O O Si Si O Si O O O O Si Si O O Si O O Si Si O Si O Si Si O O O O Si Si O O O O O O O Si Si O O O Si Si Si O O Si O O O Si O O O Si O O O O Hf O O O O Hf O O O O Hf O O O O O O Hf O Hf O O Hf O O O O Hf Hf Hf Hf Hf O Hf Hf Hf Hf O Hf Hf Hf O Hf O O O O Hf O Hf O O O O O O O O O O Hf O O Hf O Hf O O O O O Al Al Al Al O O O O O O Al O Al O Al Al O Al O O O Al Al Al O O O", "tags": "001001101000110110010000100110111011001001111000011011011100100101110101111211211112112222121222212212221121211121221122111221112212122211222112111111111111111111111111111111", "positions_angstrom": [[9.808, 4.388, 6.022], [6.827, 3.411, 7.816], [2.212, 1.554, 12.943], [0.954, 9.727, 6.469], [6.502, 7.398, 5.473], [10.051, 5.528, 14.597], [2.928, 4.434, 9.106], [2.878, 5.903, 8.378], [8.676, 7.428, 9.765], [0.759, 0.532, 5.484], [5.803, 4.938, 6.025], [9.678, 7.114, 7.477], [4.9, 6.586, 9.869], [5.798, 9.999, 10.124], [9.866, 4.404, 7.637], [3.597, 8.601, 9.269], [2.072, 9.534, 13.649], [4.779, 7.23, 7.31], [6.358, 0.833, 6.457], [7.645, 2.206, 12.804], [8.28, 4.0, 5.628], [10.03, 7.358, 5.914], [0.396, 3.266, 5.529], [7.738, 0.859, 7.356], [6.068, 4.344, 10.371], [0.888, 8.255, 5.788], [6.811, 3.658, 6.219], [8.332, 7.302, 11.303], [3.539, 10.089, 11.558], [4.859, 0.7, 7.174], [10.492, 3.881, 9.013], [0.832, 2.641, 18.827], [6.069, 1.015, 15.784], [3.263, 0.778, 7.608], [5.818, 3.347, 9.105], [2.17, 6.859, 12.123], [3.914, 7.117, 8.654], [10.159, 9.804, 7.491], [7.05, 0.618, 10.223], [6.037, 6.415, 6.669], [4.265, 3.652, 8.635], [0.368, 3.306, 12.407], [6.209, 1.898, 9.676], [1.56, 3.693, 8.704], [3.068, 10.685, 12.989], [0.844, 1.93, 6.334], [7.196, 6.24, 7.827], [6.655, 10.052, 5.476], [10.175, 5.834, 5.347], [2.661, 4.176, 13.365], [10.142, 4.886, 10.304], [2.39, 1.992, 6.897], [9.458, 6.629, 12.257], [4.14, 9.954, 10.041], [7.415, 8.677, 5.871], [8.034, 8.768, 11.855], [9.928, 2.601, 9.924], [3.415, 0.689, 9.226], [9.21, 0.554, 8.003], [8.287, 7.394, 8.246], [1.611, 2.995, 13.387], [6.299, 2.237, 5.613], [8.869, 8.301, 5.226], [9.586, 6.855, 13.851], [10.222, 1.77, 7.534], [6.985, 6.443, 11.56], [7.472, 0.972, 11.754], [5.642, 5.757, 11.017], [7.6, 8.695, 7.513], [8.517, 0.271, 9.499], [2.43, 9.941, 7.137], [9.781, 3.575, 11.255], [6.114, 0.5, 19.962], [9.433, 5.238, 19.769], [6.43, 5.793, 19.736], [6.102, 9.229, 23.544], [4.028, 3.773, 17.44], [4.4, 0.546, 13.875], [2.603, 9.232, 23.546], [4.618, 3.401, 15.427], [6.339, 8.716, 16.352], [9.482, 3.733, 15.353], [7.622, 4.023, 15.319], [4.348, 6.826, 21.542], [4.512, 3.206, 19.21], [4.145, 5.879, 17.54], [4.346, 2.829, 23.118], [9.6, 6.79, 23.503], [0.85, 9.551, 21.733], [2.6, 3.977, 23.556], [7.845, 2.883, 18.728], [6.097, 1.536, 23.489], [7.236, 10.067, 14.282], [2.6, 10.666, 22.012], [0.842, 1.581, 21.533], [6.102, 10.667, 22.016], [4.346, 1.576, 21.532], [6.013, 8.205, 19.224], [9.601, 10.67, 22.019], [9.602, 9.234, 23.551], [5.481, 8.366, 13.68], [4.351, 9.549, 21.727], [7.85, 1.58, 21.537], [4.352, 8.083, 23.122], [2.88, 9.951, 17.216], [7.927, 1.169, 19.42], [0.847, 2.828, 23.123], [0.682, 4.818, 18.866], [6.095, 3.977, 23.546], [10.238, 8.608, 17.834], [7.86, 4.792, 18.288], [1.122, 2.136, 16.792], [7.853, 8.083, 23.123], [2.608, 5.551, 19.802], [6.098, 5.417, 22.022], [2.599, 5.418, 22.028], [4.316, 6.766, 19.337], [9.692, 0.496, 19.966], [0.851, 8.085, 23.128], [9.598, 1.538, 23.493], [1.463, 8.458, 16.357], [2.546, 0.498, 19.935], [7.634, 10.513, 17.78], [9.6, 5.42, 22.029], [7.853, 6.829, 21.541], [2.412, 6.68, 16.814], [0.853, 10.226, 18.273], [0.688, 6.716, 17.954], [7.851, 4.303, 21.736], [7.854, 9.552, 21.73], [3.085, 1.761, 17.464], [2.6, 6.79, 23.499], [9.604, 9.532, 16.015], [2.596, 1.535, 23.484], [0.849, 4.304, 21.741], [6.103, 6.787, 23.493], [4.298, 1.313, 19.437], [8.858, 8.223, 19.15], [4.345, 4.3, 21.731], [7.848, 2.831, 23.123], [9.597, 3.98, 23.555], [8.146, 0.571, 15.78], [3.907, 9.373, 15.743], [0.846, 6.831, 21.545], [3.056, 6.888, 14.712], [4.68, 10.345, 18.073], [5.82, 6.133, 15.124], [5.455, 9.805, 15.03], [1.965, 7.746, 13.515], [7.186, 8.688, 13.314], [4.703, 6.82, 13.958], [3.01, 4.502, 10.676], [9.613, 1.856, 16.476], [0.981, 2.972, 14.907], [2.047, 4.489, 17.141], [4.705, 5.804, 12.423], [8.629, 1.877, 14.102], [2.934, 5.342, 12.128], [0.255, 8.003, 14.078], [5.238, 1.977, 14.56], [7.89, 6.496, 17.203], [7.484, 7.349, 19.8], [6.183, 9.458, 17.975], [8.116, 7.451, 14.38], [0.725, 9.508, 15.116], [1.52, 0.453, 15.802], [6.039, 4.302, 17.361], [8.361, 3.456, 11.999], [6.032, 4.476, 15.621], [0.851, 1.046, 19.66], [7.077, 7.2, 15.881], [9.782, 4.365, 17.275], [3.163, 8.04, 18.282], [6.195, 2.674, 13.311]]}, "run_times": ["melt and quench of 2 cells with the learned potential PET-MAD, 64 runs (174 atoms): 3,056 to 6,190 s each on 4 vCPUs (AMD EPYC).", "r²SCAN relaxation, 128 runs (174 atoms): 103 to 1,002 s each on 16 vCPUs (AMD EPYC, Intel Xeon).", "HSE06 single point, 4 runs (174 atoms): 357 to 930 s each on 16 vCPUs (AMD EPYC, Intel Xeon)."]}